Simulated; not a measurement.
{"series": "Loss of Me from MMe(OH)3 as a radical, in the gas", "what_changes": "the central atom, M", "about": "These values are gathered from the members' own records, and the series may have further members that aren't given here. A pair of members is compared in the methods that have both. The methods disagree on it if two put it in opposite orders, each by more than any stated margin, and it's otherwise too close to tell if one is within that margin. Signs are counted likewise. A percentage is null where the mean size is within the margin. Agreement between methods doesn't show that they're right.", "quantities": [{"quantity": "the reaction's enthalpy at 298 K, in kJ/mol", "methods_and_checks": ["Single points, in Gaussian bases, on PBE0-D3(BJ) structures, with shared vibrational and spin–orbit terms. CCSD(T) is in a triple-zeta basis, with MP2's correction to quadruple zeta. A member may never have been made. The check that follows covers only the members that are marked as within it. On 36 measured main-group bond enthalpies (nearly all to H, halogens or alkyls, and none of them to Ga or In), ωB97M-V is off by a mean of 10 kJ/mol (3.1%), and passes the marks that were set beforehand."], "members": [{"member": "SiMe(OH)3", "note": "It's within the check.", "ωB97M-V": 414.4, "PBE0-D3(BJ)": 391.8, "r²SCAN-D4": 373.8, "ωB97M(2)": 411.8, "CCSD(T)": 405.5}, {"member": "GeMe(OH)3", "note": "It's within the check.", "ωB97M-V": 341.4, "PBE0-D3(BJ)": 332.6, "r²SCAN-D4": 312.0, "ωB97M(2)": 349.3, "CCSD(T)": 350.5}, {"member": "SnMe(OH)3", "note": "It's within the check.", "ωB97M-V": 289.5, "PBE0-D3(BJ)": 278.5, "r²SCAN-D4": 256.6, "ωB97M(2)": 294.6, "CCSD(T)": 294.0}], "agreement": {"margin": 4.0, "all methods": {"on_each_member's_sign": {"agree": 3, "disagree": 0}, "on_each_pair's_order": {"agree": 3, "disagree": 0}}, "PBE0-D3(BJ) against ωB97M-V": {"on_each_member's_sign": {"agree": 3, "disagree": 0}, "on_each_pair's_order": {"agree": 3, "disagree": 0}, "mean_difference": -14.1, "mean_absolute_difference_as_percent_of_the_mean_size": 4.1, "mean_absolute_difference_in_changes_between_members_as_percent_of_their_mean_size": 11.0}, "r²SCAN-D4 against ωB97M-V": {"on_each_member's_sign": {"agree": 3, "disagree": 0}, "on_each_pair's_order": {"agree": 3, "disagree": 0}, "mean_difference": -34.3, "mean_absolute_difference_as_percent_of_the_mean_size": 9.8, "mean_absolute_difference_in_changes_between_members_as_percent_of_their_mean_size": 9.0}, "ωB97M(2) against ωB97M-V": {"on_each_member's_sign": {"agree": 3, "disagree": 0}, "on_each_pair's_order": {"agree": 3, "disagree": 0}, "mean_difference": 3.47, "mean_absolute_difference_as_percent_of_the_mean_size": 1.5, "mean_absolute_difference_in_changes_between_members_as_percent_of_their_mean_size": 8.4}, "CCSD(T) against ωB97M-V": {"on_each_member's_sign": {"agree": 3, "disagree": 0}, "on_each_pair's_order": {"agree": 3, "disagree": 0}, "mean_difference": 1.57, "mean_absolute_difference_as_percent_of_the_mean_size": 2.2, "mean_absolute_difference_in_changes_between_members_as_percent_of_their_mean_size": 14.4}}}, {"quantity": "the length of the bond that breaks, in Å", "methods_and_checks": ["Relaxed in PBE0-D3(BJ), in the DFT code. On 33 measured gas-phase bond lengths, PBE0-D3(BJ) is off by a mean of 0.009 Å (0.5%), and passes the marks that were set beforehand."], "members": [{"member": "SiMe(OH)3", "PBE0-D3(BJ)": 1.846}, {"member": "GeMe(OH)3", "PBE0-D3(BJ)": 1.913}, {"member": "SnMe(OH)3", "PBE0-D3(BJ)": 2.11}]}]}